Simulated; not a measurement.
{"formula": "Ba2SrMoO6", "space_group": "C2/m", "property": "lattice thermal conductivity", "of": {"temperature_K": 300}, "method": {"name": "harmonic phonons by finite displacements in r²SCAN", "program": "Our DFT code for the forces and phonopy 4.13 for the interpolation, with our own scripts for the force constants and sums", "known_error": "In our tests of r²SCAN, 11 of 136 crystals with a measured structure had an imaginary mode, and in 7 crystals whose lowest mode was at 20i to 73i cm⁻¹, VASP's lay within 9 cm⁻¹ of it."}, "notes": ["Wavevectors q are in the reciprocal axes of the conventional cell.", "The remaining notes are on the crystal's structure and ground state.", "The gap in r²SCAN is typically 20 to 30% too narrow, by our tests."], "values": {"conductivity_W_per_m_K": null}, "structure": {"cell": {"a": 10.422, "b": 6.023, "c": 6.133, "beta": 124.99}, "sites": [["Ba", "4i", 0.2476, 0, 0.7404], ["Sr", "2a", 0, 0, 0], ["Mo", "2d", 0, 0.5, 0.5], ["O", "4i", 0.2818, 0, 0.209], ["O", "8j", 0.0407, 0.2747, 0.3238]], "relaxed_in": "r²SCAN", "starting_structure": "a calculated one from the Alexandria database"}, "ground_state": {"method": "r²SCAN", "program": "our DFT code", "energy_above_hull_meV_per_atom": 0, "magnetic_order": "none"}, "notes_on_the_results": {"notes": ["No conductivity was calculated, since the Boltzmann equation needs every phonon to be real.", "There are imaginary modes at 1 of the 6 wavevectors that were calculated. The lowest calculated mode is 23i cm⁻¹ at the zone-boundary point q = (1, 0, 0). It has 60% of its kinetic energy on Ba and 40% on O, and moves the atoms mostly along b. O moves furthest. So the crystal would probably distort at 0 K, unless zero-point motion prevents it. Heat can make such a structure stable, which harmonic phonons can't show."]}, "run_times": {"this_property": ["Our DFT code, r²SCAN single point, 23 runs (10 atoms, 128 k-points): 21 to 37 s each on 4 vCPUs (AMD EPYC), summing to 10 min.", "Our DFT code, r²SCAN single point, 62 runs (20 atoms, 64 k-points): 11 to 19 s each on 16 vCPUs (AMD EPYC), summing to 14 min.", "Our DFT code, r²SCAN DFPT permittivity and Born charges with their ground state (10 atoms, 105 k-points, further k-points of its own for the field's response): 18 s on 16 vCPUs (AMD EPYC).", "phonopy, phonon spectrum and thermal properties from given force constants (10 atoms): 5 s on 4 vCPUs (AMD EPYC).", "phonopy, phonon density of states from given force constants (10 atoms): 3 s on 4 vCPUs (AMD EPYC).", "Together these used 4.6 vCPU-hours."]}}